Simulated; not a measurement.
{"formula": "MgCd(AsO4)F", "space_group": "C2/c", "property": "refractive index and optical absorption", "method": {"name": "r²SCAN by independent particles, moved to HSE06's gap, without excitons, local fields, phonons or spin–orbit coupling", "program": "dft", "known_error": "In our tests on 54 crystals with direct gaps over 1.2 eV, it missed the refractive index measured below the gap by 3% on average, while Abbe numbers were about a quarter too high, and absorption near the edge was often only half the measured."}, "notes": ["The remaining notes are on the crystal's structure and ground state.", "The gap in r²SCAN is typically 20 to 30% too narrow, by our tests."], "values": {"refractive_index_at_long_wavelengths": 1.75, "electronic_permittivity": 3.07, "refractive_index_at_589_nm": 1.78, "refractive_index_at_589_nm_by_polarisation": {"perpendicular to the bc plane": 1.76, "along c": 1.77, "along b": 1.79}, "birefringence_at_long_wavelengths": 0.029, "birefringence_at_589_nm": 0.03, "abbe_number": 46, "onset_of_direct_absorption_at_1_per_μm_eV": 5.06, "onset_above_band_gap_eV": 0.62, "onset_of_direct_absorption_at_10_per_μm_eV": 5.56, "direct_absorption_at_589_nm_per_μm": 0, "efficiency_of_an_ideal_solar_cell_0.5_μm_thick_by_direct_absorption_percent": 0.0}, "structure": {"cell": {"a": 6.608, "b": 8.859, "c": 7.118, "beta": 113.64}, "sites": [["Mg", "4a", 0, 0, 0], ["Cd", "4e", 0, 0.3354, 0.25], ["As", "4e", 0, 0.6786, 0.25], ["O", "8f", 0.1197, 0.2133, 0.6261], ["O", "8f", 0.1777, 0.4399, 0.9243], ["F", "4e", 0, 0.0834, 0.25]], "relaxed_in": "r²SCAN", "starting_structure": "a calculated one from the Open Quantum Materials Database"}, "ground_state": {"method": "r²SCAN", "program": "dft", "energy_above_hull_meV_per_atom": 0, "magnetic_order": "none"}, "notes_on_the_results": {"notes": ["Every transition is moved up by 1.12 eV, which makes the least direct gap 4.44 eV, as in HSE06. That is also its band gap.", "The transition across r²SCAN's least direct gap, at Γ, is forbidden or nearly so: its Kane energy 2|p|²/m is under 0.01 eV. The first transition at that point whose mean Kane energy is 1 eV or more lies 0.67 eV higher.", "Direct absorption that is under 1 per μm, but can still matter in a thick piece, begins at the least direct gap of 4.44 eV.", "Some polarisation reaches 1 per μm at 4.98 eV, and at 5.13 eV all of them do, a spread of 0.15 eV. The first polarisation lies along b and the last perpendicular to the bc plane, 90° apart.", "Up to 11 eV, the mean ε₂, smoothed by 0.1 eV, has a peak of 2.3 at 9.0 eV.", "The onsets share the error of HSE06's gap. In our tests on crystals other than halides to which it gave 4 to 6 eV, HSE06 missed 14 measured band gaps by 0.4 eV on average, nearly always too narrow, and 28 edges of absorption by as much, either way."]}, "run_times": {"this_property": ["HSE06 single point with band energies (16 atoms, 30 k-points, bands at 6 k-points): 23 s on 16 vCPUs (Intel Xeon).", "r²SCAN single point with independent-particle optics (16 atoms, 100 k-points, 120 bands, k·p interpolation between the k-points): 37 s on 4 vCPUs (AMD EPYC).", "r²SCAN single point with independent-particle optics (16 atoms, 100 k-points, 1 k-point for the optics, 25 empty bands): 13 s on 4 vCPUs (AMD EPYC).", "Together these used 9.5 vCPU-minutes."]}}